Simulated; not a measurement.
{"formula": "K3VO(CO3)(O2)2", "space_group": "Cm", "property": "lattice thermal conductivity", "of": {"temperature_K": 600}, "method": {"name": "the phonons' Boltzmann equation with three-phonon, four-phonon and isotope scattering, and wave-like tunnelling between branches, on forces from r²SCAN", "program": "The DFT code, phono3py 4.13 and FourPhonon 1.3, with our own scripts for the force constants", "known_error": "In our tests near 300 K, some in PBEsol, crystals that were too anharmonic for this method or had imaginary modes came out at 0.3 to 4 times the measured value."}, "notes": ["An element's sites are numbered in the order in which the structure lists them.", "Wavevectors q are in the reciprocal axes of the conventional cell. After ≡ comes the shortest equivalent one.", "The remaining notes are on the crystal's structure and ground state.", "In a chromate or an alkali metal's vanadate, the gap in r²SCAN can be too wide, as four were by 15 to 23% in our tests."], "caution": "Some of these results are doubtful; see the notes after them.", "structure": {"cell": {"a": 8.876, "b": 9.232, "c": 5.583, "beta": 122.79}, "sites": [["K", "2a", 0, 0, 0], ["K", "4b", 0.0341, 0.2831, 0.5446], ["V", "2a", 0.4019, 0, 0.9065], ["C", "2a", 0.7416, 0, 0.2595], ["O", "2a", 0.2971, 0, 0.5618], ["O", "2a", 0.6432, 0, 0.3637], ["O", "2a", 0.6518, 0, 0.9786], ["O", "2a", 0.9099, 0, 0.4076], ["O", "4b", 0.2888, 0.1395, -0.0028], ["O", "4b", 0.4258, 0.2073, 0.9705]], "relaxed_in": "r²SCAN", "starting_structure": "a measured one from the Crystallography Open Database"}, "values": {"conductivity_W_per_m_K": null}, "ground_state": {"method": "r²SCAN", "program": "dft", "energy_above_hull_meV_per_atom": 56, "magnetic_order": "none"}, "notes_on_the_results": {"notes": ["The conductivity isn't settled, since the calculation gives its phonons a mean width of 15.8% of their frequencies, counting none as over 100%, which is too wide for the method, whose limit is 8%. That width may be the method's error, since the crystal has stiff bonds, with phonons up to 1625 cm⁻¹, and where such bonds swing, as in a molecular ion, this method can overstate four-phonon scattering. Without four-phonon scattering, whose calculated rates are unsure once they are so high, the mean width would be 6.7%. The fitted force constants give no imaginary phonon.", "The solution itself came to 0.71 W/(m K), as a mean over directions. That and the figures below may be far off, and count as no values. In our tests, crystals that were too anharmonic mostly came out at 0.4 to 0.9 times their measured conductivities, but CuI at 4 times. The force constants were fitted to the forces in 142 randomly displaced supercells, with Born charges found by perturbation theory with r²SCAN.", "By direction, the solution came to 0.67 W/(m K) along a, 0.67 along b and 0.73 along c, and its principal values are 0.67, 0.67 and 0.78. The lowest lies along b.", "The heat capacity is 2.48 MJ/(m³ K). In displacements as large as classical thermal motion's, the cubic forces are 23% of the harmonic ones. The strongest bonds set that figure, which says little of a loosely held atom. Over all the modes, most of which carry little heat, the phonons' widths are on average 15.8% of their frequencies, and would be 6.7% without four-phonon scattering. Four-phonon collisions make 30% of the scattering of those that carry the heat.", "Half of the heat is carried by phonons below 41 cm⁻¹, and nine tenths below 95, in a spectrum that reaches 1625 and whose widest gap runs from 1067 to 1355. Half is carried by free paths of over 5.1 nm, in modes that hold 0.39% of the heat capacity. Half is carried by phonons that are faster than 2.3 km/s, and half by those that live longer than 1.9 ps. These medians follow whichever modes still carry the heat, so more scattering can raise them.", "By frequency, in steps of 20 cm⁻¹ from zero, the shares of the heat are 15, 34, 30, 9, 3, 2 and 2%, with 5% above 140. By branch, counted from the lowest at each wavevector, the first 6 carry 26, 34, 27, 2, 1 and 1%, and the other 33 together 10%.", "These are the 8 modes with the largest shares of the heat on this mesh of 630 wavevectors, each with its number of equivalent wavevectors, its frequency, speed and lifetime, and their joint share: branch 2 at q = (0, 1/5, 0), ×2, 20 cm⁻¹, 2.7 km/s, 11 ps, 3.8%; branch 3 at q = (1/7, 1/5, −1/9), ×4, 43 cm⁻¹, 4.2 km/s, 2.6 ps, 3.5%; branch 3 at q = (1/7, 1/5, 0), ×4, 42 cm⁻¹, 4.3 km/s, 2.2 ps, 3.2%; branch 3 at q = (1/7, 0, 0), ×2, 29 cm⁻¹, 4.4 km/s, 4.0 ps, 3.1%; branch 3 at q = (0, 1/5, 1/9), ×4, 50 cm⁻¹, 4.4 km/s, 1.8 ps, 2.7%; branch 2 at q = (0, 0, 1/9), ×2, 21 cm⁻¹, 2.6 km/s, 9.0 ps, 2.6%; branch 2 at q = (1/7, 0, 0), ×2, 14 cm⁻¹, 2.3 km/s, 13 ps, 2.6%; branch 3 at q = (1/7, 0, −1/9), ×2, 29 cm⁻¹, 4.0 km/s, 3.6 ps, 2.5%. The modes nearest Γ also stand for the longer waves that the mesh misses, so their shares, and those of the lowest frequencies, depend on the mesh. The four-phonon rates are sampled at random, so the lifetime and share of a mode that is scattered mostly that way can be far off.", "It would be 23% higher without four-phonon scattering, the same with one isotope of each element, and the same by relaxation times. Tunnelling between modes gives 60% of it, or 0.42 W/(m K), which is left out of the shares of the heat above. Our own correction for the longest sound waves, which phono3py's mesh samples poorly, gives 7% of the conductivity. In grains of 100 nm, whose walls scatter every phonon, it is 0.68 W/(m K), or 96% as much. That includes 0.42 W/(m K) of tunnelling, which was calculated again with the walls' scattering added to the modes' widths. Of the heat in those grains, tunnelling aside, half is carried below 42 cm⁻¹ and nine tenths below 102, and the lowest three branches carry 85%. With tunnelling, the conductivity within such a grain is 0.66 W/(m K) along a, 0.64 along b and 0.71 along c. Tunnelling isn't calculated again for the mean values without four-phonon scattering and with one isotope of each element, but is held at 0.42 W/(m K).", "By the fitted force constants, the lowest optical mode at Γ is 72 cm⁻¹, with 57% of its kinetic energy on O (22% on O6 and 19% on O5) and 37% on K (37% on K2); and the lowest mode of the waves that double the cell, at the zone-boundary point q = (1, 0, 0) ≡ (0, 1, 0), is 46 cm⁻¹, moving the atoms mostly along a, with 44% of its kinetic energy on O (12% on O5 and 11% on O6), 34% on K (24% on K2 and 10% on K1) and 20% on V. A mode can be low because its atoms are heavy, so these shares needn't show which atom is held most loosely.", "At 600 K its phonons are strongly damped. Heat then also shifts their frequencies, which is left out, and can change the value by a third or more. The widths and the four-phonon share may be too high, and the conductivity too low, since the crystal has stiff bonds, with phonons up to 1625 cm⁻¹, and where such bonds swing, as in a molecular ion, this method can overstate four-phonon scattering.", "A separate calculation of its harmonic spectrum, by frozen waves, found no imaginary mode at its own wavevectors."]}, "run_times": {"this_property": ["Drawing of randomly displaced supercells: 2 s on 4 vCPUs (AMD EPYC).", "r²SCAN single point, 96 runs: from 9 s (39 atoms, 4 k-points) to 27 s (65 atoms, 4 k-points) on 4 vCPUs (AMD EPYC), summing to 27 min.", "r²SCAN single point, 50 runs: from 6 s (65 atoms, 6 k-points) to 14 s (65 atoms, 2×2×2 k-mesh) on 16 vCPUs, summing to 8.3 min.", "r²SCAN DFPT permittivity and Born charges with their ground state (13 atoms, 75 k-points, further k-points of its own for the field's response): 13 s on 16 vCPUs (AMD EPYC).", "phono3py and FourPhonon, phonon Boltzmann transport with three-phonon scattering and randomly sampled four-phonon processes, after a fit of force constants to given forces (13 atoms, 630 three-phonon q-points): 8.0 min on 16 vCPUs (AMD EPYC).", "Together these used 6.2 vCPU-hours."]}}